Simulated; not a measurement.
{"title": "Si₃H₈(g) + H* → Si₂H₅* + SiH₄(g), at a surface Si atom on H-covered Si(001)-2×1", "sort": "exchange with a surface group", "process": "epitaxy on Si from the vapour, or its doping, pretreatment or contamination", "equation": "Si₃H₈(g) + H* → Si₂H₅* + SiH₄(g)", "surface": "H-covered Si(001)-2×1: rows of dimers, eight to a cell. Each dangling bond bears H. The site is a surface Si atom. In the equation, * marks a group on the surface.", "molecules": ["trisilane"], "series": [{"series": "exchange with a surface group, as the reaction changes (crystal: Si; face: (001)-2×1; cover of the other sites: H; at a surface Si atom)", "what_changes": "the reaction", "here": "Si₃H₈(g) + H* → Si₂H₅* + SiH₄(g)"}, {"series": "exchange with a surface group, as the crystal changes (reaction: Si₃H₈(g) + H* → Si₂H₅* + SiH₄(g); face: (001)-2×1; cover of the other sites: H)", "what_changes": "the crystal", "here": "Si, at a surface Si atom"}, {"series": "exchange with a surface group, as the face changes (reaction: Si₃H₈(g) + H* → Si₂H₅* + SiH₄(g); crystal: Si; cover of the other sites: H)", "what_changes": "the face", "here": "(001)-2×1, at a surface Si atom"}, {"series": "exchange with a surface group, as the site's atoms change (reaction: Si₃H₈(g) + H* → Si₂H₅* + SiH₄(g); crystal: Si; face: (001)-2×1; cover of the other sites: H)", "what_changes": "the site's atoms", "here": "at a surface Si atom"}], "method": {"slab": "The slab has 7 atomic layers, and was built at the bulk's r²SCAN+rVV10 lattice constants. Its lowest two layers are held, as is the underside's ending of H. The top's reconstruction and cover were chosen, and weren't tested against others. For this record DFT relaxed all but the 64 held atoms of the slab's 160 (Si₁₁₂H₄₈), in a periodic cell of 15.37 by 15.37 Å at 90° (2.36 nm²) that is 30 Å high.", "dft": "Plane-wave PAW DFT in our DFT code, with a cutoff of 510 eV (around which the plane waves fade out), the single k-point (0.25, 0.25), Gaussian smearing of 0.02 eV and a dipole correction. Each gas is one molecule in a box, at the same cutoff. Structures were converged on r²SCAN+rVV10's own forces, to 0.03 eV/Å unless a doubt says otherwise, by our optimiser, in which a learned potential only chooses the next point. Each energy is then a single point with a search for lower electronic states, magnetic ones included. The values in HSE06-D3(BJ), rev-vdW-DF2, RPBE and ωB97M-V are such single points on r²SCAN+rVV10's structures, and not those methods' own minima or saddles. RPBE has no dispersion term, so can put a state that dispersion binds, as it does a large adsorbed molecule, far too high.", "search": "Paths were searched with the potential PET-MAD (PET-MAD-S 1.6, learned from r²SCAN without spin), with D3(BJ) added. From 2 choices of reacting atoms it relaxed 143 poses with the bonds half made, tried to climb from 19 of them to saddles, and drove the bonds from 10 other starts, and found 7 paths, repeats included. The choices were of these sorts: the two bonds swap partners; the molecule's Si atom gives one of its own H atoms to the leaving group, and takes the surface's. 4 of the lowest paths were then tried in DFT. The record gives one that runs downhill from the gas if there is one, and otherwise the lowest, preferring those without side reactions. Each saddle has a negative curvature in DFT, and was followed down on both sides. A lower path, or another reaction altogether, may exist. Any barrier between the gas and the path's start wasn't searched for in DFT.", "clusters": "A value “on a cluster” is the slab's in ωB97M-V, plus the named method's less ωB97M-V's on H18Si7, which is cut from each structure around the reacting atoms, with H on its 8 cut bonds. A gas is its own cluster. Those runs are our DFT code's, all-electron and scalar-relativistic, with the functionals in x2c-TZVPPall with added diffuse functions, and with no counterpoise correction. CCSD(T) is on restricted Hartree–Fock orbitals, with a frozen core and frozen natural orbitals, in x2c-TZVPPall, and MP2 adds the step to x2c-QZVPPall with diffuse functions, without extrapolating. Whatever the cluster leaves out, such as most of a molecule's binding by dispersion, stays the hybrid's. As a test of the cut, the change from r²SCAN+rVV10 to ωB97M-V in the barrier differs by 0.01 eV between cluster and slab, or 1% of that value.", "zero_point_terms": "They are harmonic, from the vibrations of 17 atoms at and around the reacting bonds, with all the others held. Each is for r²SCAN+rVV10's own states, and needn't suit a method whose value is between others.", "warnings": "The optimiser's points go through the program's interface for dynamics, which can warn of a trajectory's energy whenever the search jumps to an unrelated structure. A real change of electronic state at a given structure shows against its single point, and is then listed as a doubt."}, "known_errors": ["This sort of step hasn't been checked against measurements. Where 17 of our saddles' energies from the gas were set against experiments, mostly for small molecules on silicon and metals, r²SCAN+rVV10 was off by 0.38 eV on average (70% of their mean size), and too low in 16. On the same structures the error was 0.30 eV (55%) in rev-vdW-DF2, 0.28 eV (51%) in RPBE.", "In 94 random steps of this kind, a second search with two to four times the tries found a path more than 0.1 eV lower, or one with no barrier, in 6, where barriers averaged 1.0 eV. Six slower ones hadn't ended, and neither search can find a mechanism that wasn't among its routes.", "On our structures, mostly of non-metals, VASP's single points repeated 133 of r²SCAN+rVV10's barriers to 0.008 eV on average (1% of their mean size), and 159 reaction energies to 0.012 eV (1%). A finer k-mesh moved such values by under 0.01 eV on average (under 1%), and by 0.17 eV at most.", "Energies are electronic ones, extrapolated to no smearing, with no zero-point, thermal or entropy terms and no spin–orbit coupling. They hold for this slab and coverage, and the slab's size wasn't varied for this case."], "reacting_bonds": {"site_and_mechanism": "the molecule's Si atom gives one of its own H atoms to the leaving group, and takes the surface's", "bonds_to_form": ["Si161–Si11", "Si161–H159", "H170–Si162"], "bonds_to_break": ["Si161–Si162", "Si161–H170", "Si11–H159"]}, "outcome": "One saddle was found on the path.", "values": [{"quantity": "barrier", "definition": "The energy of the saddle less that of the path's start.", "eV": {"r²SCAN+rVV10": 1.69, "CCSD(T) on a cluster": 1.77, "HSE06-D3(BJ)": 1.6, "rev-vdW-DF2": 1.55, "RPBE": 1.71, "ωB97M-V": 1.65}, "agreement": "The slab's 4 methods with dispersion span 0.14 eV, or 8% of r²SCAN+rVV10's value.", "zero_point_term_to_add_eV": {"r²SCAN+rVV10": -0.03}}, {"quantity": "saddle's energy from the gas", "definition": "The energy of the saddle less that of the reactants apart. It's negative where the saddle lies below the gas's level.", "eV": {"r²SCAN+rVV10": 1.27, "CCSD(T) on a cluster": 1.18, "HSE06-D3(BJ)": 0.94, "rev-vdW-DF2": 1.1, "RPBE": 2.14, "ωB97M-V": 1.05}, "agreement": "The slab's 4 methods with dispersion agree on the sign, and span 0.33 eV, or 26% of r²SCAN+rVV10's value. RPBE, without dispersion, has the same sign as r²SCAN+rVV10.", "zero_point_term_to_add_eV": {"r²SCAN+rVV10": 0.0}}, {"quantity": "reverse barrier", "definition": "The energy of the saddle less that of the path's end.", "eV": {"r²SCAN+rVV10": 1.79, "CCSD(T) on a cluster": 1.87, "HSE06-D3(BJ)": 1.72, "rev-vdW-DF2": 1.66, "RPBE": 1.81, "ωB97M-V": 1.74}, "agreement": "The slab's 4 methods with dispersion span 0.13 eV, or 7% of r²SCAN+rVV10's value.", "zero_point_term_to_add_eV": {"r²SCAN+rVV10": -0.04}}, {"quantity": "largest rise", "definition": "Each method's own largest rise from one state to a later one, between the reactants and the products, among the states that it calculated. In r²SCAN+rVV10 it's from the path's start to the saddle.", "eV": {"r²SCAN+rVV10": 1.69, "CCSD(T) on a cluster": 1.77, "HSE06-D3(BJ)": 1.6, "rev-vdW-DF2": 1.55, "RPBE": 2.14, "ωB97M-V": 1.65}, "agreement": "The slab's 4 methods with dispersion span 0.14 eV, or 8% of r²SCAN+rVV10's value.", "zero_point_term_to_add_eV": {"r²SCAN+rVV10": -0.03}}, {"quantity": "adsorption energy", "definition": "The energy of the path's start less that of the reactants apart. It's negative where the gas binds, before it reacts. Only places near the reacting sites were searched.", "eV": {"r²SCAN+rVV10": -0.42, "CCSD(T) on a cluster": -0.59, "HSE06-D3(BJ)": -0.66, "rev-vdW-DF2": -0.45, "RPBE": 0.43, "ωB97M-V": -0.61}, "agreement": "The slab's 4 methods with dispersion agree on the sign, and span 0.24 eV, or 57% of r²SCAN+rVV10's value. RPBE, without dispersion, has the opposite sign to r²SCAN+rVV10.", "zero_point_term_to_add_eV": {"r²SCAN+rVV10": 0.04}}, {"quantity": "reaction energy", "definition": "The energy of the products apart less that of the reactants apart. It's negative where the step releases energy. The surface after was relaxed from this path's end, and may not be in its lowest form.", "eV": {"r²SCAN+rVV10": -0.36, "CCSD(T) on a cluster": -0.48, "HSE06-D3(BJ)": -0.54, "rev-vdW-DF2": -0.4, "RPBE": 0.1, "ωB97M-V": -0.46}, "agreement": "The slab's 4 methods with dispersion agree on the sign, and span 0.18 eV, or 50% of r²SCAN+rVV10's value. RPBE, without dispersion, has the opposite sign to r²SCAN+rVV10.", "zero_point_term_to_add_eV": {"r²SCAN+rVV10": -0.01}}, {"quantity": "reaction energy before anything leaves", "definition": "The energy of the path's end less that of the reactants apart.", "eV": {"r²SCAN+rVV10": -0.52, "CCSD(T) on a cluster": -0.69, "HSE06-D3(BJ)": -0.78, "rev-vdW-DF2": -0.56, "RPBE": 0.33, "ωB97M-V": -0.7}, "agreement": "The slab's 4 methods with dispersion agree on the sign, and span 0.26 eV, or 50% of r²SCAN+rVV10's value. RPBE, without dispersion, has the opposite sign to r²SCAN+rVV10.", "zero_point_term_to_add_eV": {"r²SCAN+rVV10": 0.04}}, {"quantity": "desorption energy of what leaves", "definition": "The energy of the products apart less that of the path's end. It includes the surface's relaxation afterwards, and no barrier to it was searched for.", "eV": {"r²SCAN+rVV10": 0.16, "CCSD(T) on a cluster": 0.22, "HSE06-D3(BJ)": 0.25, "rev-vdW-DF2": 0.16, "RPBE": -0.23, "ωB97M-V": 0.23}, "agreement": "The slab's 4 methods with dispersion agree on the sign, and span 0.09 eV, or 56% of r²SCAN+rVV10's value. RPBE, without dispersion, has the opposite sign to r²SCAN+rVV10.", "zero_point_term_to_add_eV": {"r²SCAN+rVV10": -0.05}}], "rate_constants": {"about": "log₁₀ of rates in s⁻¹ over one saddle at one site, by harmonic transition-state theory. Each takes its method's energies, and r²SCAN+rVV10's quantum vibrations of the atoms that the zero-point terms cover, with those under 50 cm⁻¹ raised to that. The spread is that of the methods with dispersion. It isn't the whole error, since tunnelling, other paths, anharmonic motion and the other atoms' entropy are left out. None is given where a barrier is too low for the theory, or from a molecule that the method binds by under 3kT. They haven't been checked against measurements, and aren't rates of growth or etching.", "tables": [{"of": "From the gas over the saddle. It's for a free site and an ideal gas at 1 Torr, and holds while adsorbed molecules mostly desorb again. None is given where they would mostly fill the site.", "rates": [{"celsius": 400, "log10_per_second": {"r²SCAN+rVV10": -8.8, "CCSD(T) on a cluster": -8.2, "HSE06-D3(BJ)": -6.4, "rev-vdW-DF2": -7.6, "RPBE": -15.4, "ωB97M-V": -7.2}, "spread_in_decades": 2.4}, {"celsius": 600, "log10_per_second": {"r²SCAN+rVV10": -6.5, "CCSD(T) on a cluster": -6.0, "HSE06-D3(BJ)": -4.6, "rev-vdW-DF2": -5.5, "RPBE": -11.5, "ωB97M-V": -5.2}, "spread_in_decades": 1.9}, {"celsius": 800, "log10_per_second": {"r²SCAN+rVV10": -5.0, "CCSD(T) on a cluster": -4.5, "HSE06-D3(BJ)": -3.4, "rev-vdW-DF2": -4.2, "RPBE": -9.1, "ωB97M-V": -3.9}, "spread_in_decades": 1.6}, {"celsius": 1000, "log10_per_second": {"r²SCAN+rVV10": -3.9, "CCSD(T) on a cluster": -3.5, "HSE06-D3(BJ)": -2.6, "rev-vdW-DF2": -3.2, "RPBE": -7.4, "ωB97M-V": -3.0}, "spread_in_decades": 1.3}]}, {"of": "From the path's start over the saddle. The molecule can desorb instead, so this doesn't rank gases by how readily they react.", "rates": [{"celsius": 400, "log10_per_second": {"r²SCAN+rVV10": 0.2, "CCSD(T) on a cluster": -0.3, "HSE06-D3(BJ)": 1.0, "rev-vdW-DF2": 1.3, "RPBE": null, "ωB97M-V": 0.5}, "spread_in_decades": 1.6}, {"celsius": 600, "log10_per_second": {"r²SCAN+rVV10": 3.1, "CCSD(T) on a cluster": 2.7, "HSE06-D3(BJ)": 3.7, "rev-vdW-DF2": 3.9, "RPBE": null, "ωB97M-V": 3.3}, "spread_in_decades": 1.2}, {"celsius": 800, "log10_per_second": {"r²SCAN+rVV10": 4.9, "CCSD(T) on a cluster": 4.5, "HSE06-D3(BJ)": 5.4, "rev-vdW-DF2": 5.6, "RPBE": null, "ωB97M-V": 5.1}, "spread_in_decades": 1.1}, {"celsius": 1000, "log10_per_second": {"r²SCAN+rVV10": 6.1, "CCSD(T) on a cluster": 5.8, "HSE06-D3(BJ)": 6.5, "rev-vdW-DF2": 6.7, "RPBE": null, "ωB97M-V": 6.3}, "spread_in_decades": 0.9}]}, {"of": "Backwards from the path's end over the saddle. The molecule can desorb instead, so this doesn't rank gases by how readily they react.", "rates": [{"celsius": 400, "log10_per_second": {"r²SCAN+rVV10": null, "CCSD(T) on a cluster": null, "HSE06-D3(BJ)": -0.4, "rev-vdW-DF2": null, "RPBE": null, "ωB97M-V": -0.5}}]}]}, "notes": ["HSE06-D3(BJ)'s values are less sure, since the program warned of the saddle (dispersion reference change)."], "states": {"about": "All of these are r²SCAN+rVV10's, unless a key names another method. An atom's number is its place in the cell, and a bonded neighbour is any atom within about 1.3 times the sum of the covalent radii, which at a saddle can be a mere contact. Energies count from the surface before the step, with any arriving gas far away. An imaginary wavenumber is from DFT's curvature along a direction that the optimiser's model gave, so its size is a lower limit. Stiff vibrations are the harmonic ones above 1300 cm⁻¹, of the atoms around the reacting bonds alone. Bader's charges are left out where their basins were doubtful, and on a slab with covalent bonds between like atoms, where their signs can mislead. Löwdin's are on another scale, and are too positive by the electrons that their orbitals miss, as their mean shows. A slab's gap and edges are those of the whole thin slab at its k-points, surface states and underside included, so they aren't the material's own. Those points omit Γ, so they can overstate even the slab's gap, and serve only to compare states. Where a molecule has no bound empty level, its LUMO is a state of its box. The dipole is the whole cell's, and is positive where its positive end is on top.", "in_order": [{"state": "the surface before the step", "is": "a minimum", "lengths_Å": {"Si11–H159": 1.49}, "stiff_vibrations_per_cm": [2154, 2161], "bonded_neighbours_Å": {"Si11": "H159 1.49, Si23 2.36, Si27 2.36, Si12 2.41", "H159": "Si11 1.49"}, "loewdin_charges_e": {"Si11": 0.15, "H159": -0.04, "mean of all atoms": 0.04}, "gap_eV": {"r²SCAN+rVV10": 1.98, "HSE06-D3(BJ)": 2.43}, "band_edges_from_the_vacuum_eV": {"r²SCAN+rVV10": {"highest_filled": -5.37, "lowest_empty": -3.4}, "HSE06-D3(BJ)": {"highest_filled": -5.62, "lowest_empty": -3.19}}, "dipole_e_Å": 0.21}, {"state": "the arriving gas", "is": "a molecule of Si₃H₈", "lengths_Å": {"H170–Si162": 3.16, "Si161–Si162": 2.34, "Si161–H170": 1.49}, "stiff_vibrations_per_cm": [2191, 2198, 2209, 2213, 2217, 2218, 2220, 2222], "bonded_neighbours_Å": {"Si161": "H171 1.49, H170 1.49, Si162 2.34, Si166 2.34", "Si162": "H163 1.48, H165 1.49, H164 1.49, Si161 2.34", "H170": "Si161 1.49"}, "loewdin_charges_e": {"Si161": 0.24, "Si162": 0.4, "H170": -0.06, "mean of all atoms": 0.05}, "homo_lumo_gap_eV": {"r²SCAN+rVV10": 6.35, "HSE06-D3(BJ)": 6.88}}, {"state": "the path's start", "is": "a minimum", "energy_eV": -0.42, "lengths_Å": {"Si161–Si11": 4.05, "Si161–H159": 2.88, "H170–Si162": 3.18, "Si161–Si162": 2.34, "Si161–H170": 1.49, "Si11–H159": 1.49}, "bonded_neighbours_Å": {"Si11": "H159 1.49, Si23 2.36, Si27 2.36, Si12 2.40", "H159": "Si11 1.49", "Si161": "H171 1.49, H170 1.49, Si162 2.34, Si166 2.35", "Si162": "H163 1.49, H164 1.49, H165 1.49, Si161 2.34", "H170": "Si161 1.49"}, "loewdin_charges_e": {"Si11": 0.16, "H159": -0.07, "Si161": 0.22, "Si162": 0.39, "H170": -0.09, "mean of all atoms": 0.04}, "gap_eV": {"r²SCAN+rVV10": 1.97, "HSE06-D3(BJ)": 2.43}, "dipole_e_Å": 0.17}, {"state": "the saddle", "is": "a saddle", "energy_eV": 1.27, "lengths_Å": {"Si161–Si11": 3.16, "Si161–H159": 2.32, "H170–Si162": 1.61, "Si161–Si162": 2.84, "Si161–H170": 1.67, "Si11–H159": 1.51}, "angles_deg": {"Si162–Si161–Si11": 161, "H170–Si161–Si11": 169, "H159–Si11–Si161": 44, "Si162–Si161–H159": 135, "H170–Si161–H159": 164, "Si11–H159–Si161": 110, "Si161–Si162–H170": 30, "Si161–H170–Si162": 121}, "imaginary_wavenumber_per_cm": 90, "bonded_neighbours_Å": {"Si11": "H159 1.51, Si27 2.35, Si23 2.35, Si12 2.40", "H159": "Si11 1.51", "Si161": "H171 1.51, H170 1.67, Si166 2.38, Si162 2.84", "Si162": "H165 1.48, H163 1.48, H164 1.48, H170 1.61, Si161 2.84", "H170": "Si162 1.61, Si161 1.67"}, "loewdin_charges_e": {"Si11": 0.17, "H159": -0.06, "Si161": 0.01, "Si162": 0.64, "H170": -0.07, "mean of all atoms": 0.04}, "gap_eV": {"r²SCAN+rVV10": 1.91, "HSE06-D3(BJ)": 2.36}, "dipole_e_Å": 0.37}, {"state": "the path's end", "is": "a minimum", "energy_eV": -0.52, "lengths_Å": {"Si161–Si11": 2.34, "Si161–H159": 1.49, "H170–Si162": 1.49, "Si161–Si162": 4.13, "Si161–H170": 3.31, "Si11–H159": 3.05}, "bonded_neighbours_Å": {"Si11": "Si161 2.34, Si23 2.36, Si27 2.36, Si12 2.40", "H159": "Si161 1.49", "Si161": "H171 1.49, H159 1.49, Si11 2.34, Si166 2.34", "Si162": "H165 1.48, H164 1.48, H163 1.48, H170 1.49", "H170": "Si162 1.49"}, "loewdin_charges_e": {"Si11": 0.01, "H159": -0.06, "Si161": 0.24, "Si162": 0.52, "H170": -0.11, "mean of all atoms": 0.04}, "gap_eV": {"r²SCAN+rVV10": 1.97, "HSE06-D3(BJ)": 2.43}, "dipole_e_Å": 0.22}, {"state": "the surface after the step", "is": "a minimum", "lengths_Å": {"Si161–Si11": 2.35, "Si161–H159": 1.49, "Si11–H159": 3.19}, "stiff_vibrations_per_cm": [2155, 2181, 2190, 2200, 2211, 2218], "bonded_neighbours_Å": {"Si11": "Si161 2.35, Si27 2.36, Si23 2.36, Si12 2.41", "H159": "Si161 1.49", "Si161": "H159 1.49, H171 1.49, Si166 2.34, Si11 2.35"}, "loewdin_charges_e": {"Si11": 0.01, "H159": -0.05, "Si161": 0.25, "mean of all atoms": 0.04}, "gap_eV": {"r²SCAN+rVV10": 1.97, "HSE06-D3(BJ)": 2.43}, "band_edges_from_the_vacuum_eV": {"r²SCAN+rVV10": {"highest_filled": -5.36, "lowest_empty": -3.39}, "HSE06-D3(BJ)": {"highest_filled": -5.61, "lowest_empty": -3.19}}, "dipole_e_Å": 0.22}, {"state": "the leaving gas", "is": "a molecule of SiH₄", "lengths_Å": {"H170–Si162": 1.48}, "stiff_vibrations_per_cm": [2237, 2242, 2242, 2243], "bonded_neighbours_Å": {"Si162": "H165 1.48, H164 1.48, H163 1.48, H170 1.48", "H170": "Si162 1.48"}, "loewdin_charges_e": {"Si162": 0.56, "H170": -0.08, "mean of all atoms": 0.05}, "homo_lumo_gap_eV": {"r²SCAN+rVV10": 8.81, "HSE06-D3(BJ)": 9.02}}]}, "structures": {"about": "Positions in Å of the reacting groups and the atoms that hold them, with the vacuum along +z. The slab is periodic in its plane, so two bonded atoms may be printed a cell apart. The minima and saddles are r²SCAN+rVV10's.", "the path's start": "Si11 8.45 7.69 14.98; Si12 10.85 7.69 14.97; Si23 7.80 5.76 13.78; Si27 7.80 9.61 13.78; H159 7.97 7.68 16.39; Si161 5.74 8.94 17.72; Si162 3.91 9.80 18.90; H163 4.03 11.27 19.08; H164 2.64 9.51 18.19; H165 3.86 9.16 20.24; Si166 5.72 6.59 17.74; H167 5.75 6.03 16.37; H168 6.90 6.07 18.49; H169 4.48 6.09 18.41; H170 5.74 9.44 16.32; H171 7.00 9.43 18.36", "the saddle": "Si11 8.47 7.68 14.96; Si12 10.87 7.68 14.96; Si23 7.80 5.76 13.78; Si27 7.79 9.61 13.81; H159 8.04 7.63 16.40; Si161 6.08 8.84 16.67; Si162 4.53 9.67 18.90; H163 4.67 11.13 19.12; H164 3.11 9.25 18.96; H165 5.34 8.91 19.87; Si166 5.75 6.72 17.69; H167 5.70 5.70 16.61; H168 6.88 6.36 18.60; H169 4.49 6.59 18.47; H170 4.75 9.61 17.31; H171 6.99 9.48 17.70", "the path's end": "Si11 8.44 7.67 15.01; Si12 10.84 7.69 14.95; Si23 7.81 5.77 13.77; Si27 7.79 9.60 13.81; H159 9.14 6.40 17.69; Si161 8.04 7.31 17.29; Si162 5.23 10.20 18.24; H163 5.42 11.67 18.23; H164 3.80 9.87 18.42; H165 6.03 9.60 19.34; Si166 6.03 6.17 17.72; H167 5.48 5.66 16.44; H168 6.29 5.01 18.61; H169 5.01 7.04 18.36; H170 5.70 9.63 16.94; H171 8.18 8.56 18.08"}, "run_times": ["relaxations with the learned potential PET-MAD and D3(BJ) (160 atoms): 26 s on 8 vCPUs (AMD EPYC).", "search for the step's paths with the learned potential PET-MAD and D3(BJ) (171 atoms): 7,297 s on 16 vCPUs (AMD EPYC).", "r²SCAN+rVV10 relaxation in our DFT code, with the learned potential PET-MAD choosing the steps, 5 runs (160 to 171 atoms): 69 to 136 s each on 16 vCPUs (AMD EPYC, Intel Xeon).", "r²SCAN+rVV10 single point in our DFT code, with a search for lower electronic states, 8 runs (160 to 171 atoms): 95 to 164 s each on 16 vCPUs (AMD EPYC).", "r²SCAN+rVV10 relaxation of a molecule in our DFT code, with the learned potential PET-MAD choosing the steps, 2 runs (5 to 11 atoms): 12 to 22 s each on 8 vCPUs (AMD EPYC).", "r²SCAN+rVV10 single point of a molecule in our DFT code, with a search for lower electronic states, 2 runs (5 to 11 atoms): 31 s each on 8 vCPUs (AMD EPYC, Intel Xeon).", "r²SCAN+rVV10 search for saddles and their ends in our DFT code, with the learned potential PET-MAD choosing the steps (171 atoms): 1,206 s on 16 vCPUs (AMD EPYC).", "rev-vdW-DF2 single point of a molecule in our DFT code, with a search for lower electronic states, 2 runs (5 to 11 atoms): 13 to 16 s each on 8 vCPUs (AMD EPYC, Intel Xeon).", "RPBE single point of a molecule in our DFT code, with a search for lower electronic states, 2 runs (5 to 11 atoms): 8 to 22 s each on 8 vCPUs (AMD EPYC, Intel Xeon).", "HSE06-D3(BJ) single point of a molecule in our DFT code, with a search for lower electronic states, 2 runs (5 to 11 atoms): 17 to 28 s each on 8 vCPUs (AMD EPYC).", "ωB97M-V single point of a molecule in our DFT code, with a search for lower electronic states, 2 runs (5 to 11 atoms): 118 to 130 s each on 8 vCPUs (Intel Xeon).", "rev-vdW-DF2 single point in our DFT code, with a search for lower electronic states (160 atoms): 88 s on 16 vCPUs (AMD EPYC).", "RPBE single point in our DFT code, with a search for lower electronic states (160 atoms): 75 s on 16 vCPUs (AMD EPYC).", "HSE06-D3(BJ) single point in our DFT code, with a search for lower electronic states (160 atoms): 23 s on one H200.", "ωB97M-V single point in our DFT code, with a search for lower electronic states (160 atoms): 132 s on one H200.", "rev-vdW-DF2 single points on 4 structures in our DFT code, with a search for lower electronic states (171 atoms): 452 s on 16 vCPUs (Intel Xeon).", "RPBE single points on 4 structures in our DFT code, with a search for lower electronic states (171 atoms): 265 s on 16 vCPUs (AMD EPYC).", "HSE06-D3(BJ) single points on 4 structures in our DFT code, with a search for lower electronic states (171 atoms): 84 s on one H200.", "ωB97M-V single points on 4 structures in our DFT code, with a search for lower electronic states (171 atoms): 310 s on one H200.", "r²SCAN+rVV10 force constants by finite differences in our DFT code, 5 runs (160 to 171 atoms): 543 to 2,938 s each on 16 vCPUs (AMD EPYC).", "r²SCAN+rVV10 force constants by finite differences in our DFT code, 2 runs (5 to 11 atoms): 71 to 328 s each on 8 vCPUs (AMD EPYC).", "single points of a molecule or a capped cluster in HSE06-D3(BJ), ωB97M-V, r²SCAN+rVV10, in a triple-zeta basis, in our DFT code, 7 runs (5 to 25 atoms): 5 to 320 s each on 8 vCPUs (AMD EPYC, Intel Xeon).", "CCSD(T) of a molecule or a capped cluster in a triple-zeta basis, with MP2 in a quadruple-zeta one, in our DFT code, 3 runs (5 to 14 atoms): 20 to 67 s each on 8 vCPUs (AMD EPYC, Intel Xeon).", "CCSD(T) of a molecule or a capped cluster in a triple-zeta basis, with MP2 in a quadruple-zeta one, in our DFT code, 4 runs (20 to 25 atoms): 48 to 356 s each on 16 vCPUs (AMD EPYC, Intel Xeon)."]}